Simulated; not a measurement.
{"formula": "GaTeCl", "space_group": "Pnnm", "property": "doping limits", "method": {"name": "r²SCAN+rVV10 supercells of the charged native defects, at one k-point, corrected for their size, and set against HSE06's band edges", "program": "VASP 6.6.1, with our DFT code for the band edges and the permittivity, and pydefect 0.10.1 for the correction", "known_error": "Where two crystals' limits differed by 0.75 eV or more, the one with the lower value had reached the higher measured carrier density in 26 of 26 p-type pairs, mostly against three oxides, and 36 of 47 n-type ones, and in wide gaps the limits can be too hopeful by 0.7 eV or more."}, "notes": ["The limits are from vacancies of Ga, Te and Cl; interstitial Ga, Te and Cl; the antisites Cl on Te, Cl on Ga, Te on Ga, Ga on Cl, Ga on Te and Te on Cl. Net charges are in brackets, with any spin. With its electrons paired, each is taken at its usual charges, or, if it has none, at growing charges of both signs, up to one that is too great for it, and beyond 4 only as far as its ions' full charges lead. Unpaired electrons are tried where one of those states has a level for them. A listed state needn't be the defect's stable one anywhere in the gap, and at a high charge may include carriers that the host traps beside it. The supercell has 48 atoms, and its images lie 10.0 Å apart. There, at one mean-value k-point, away from Γ, VASP relaxed 67 defect structures with PBEsol, and then, with r²SCAN+rVV10, each defect's best at each charge that it held. A relaxation stops, often at its first step in the second functional, once it is predicted to gain under 4 meV more in the first or 8 meV in the second, and that gain is counted. One that runs out of steps may have up to 50 meV left. The size correction (after Kumagai and Oba) uses a static permittivity of 5.5 to 11.6 by axis.", "A limit is the Fermi level at which the first of these native defects costs nothing, and says nothing of whether a dopant dissolves or is shallow. The growth may be as rich in Cl as the element is at 0 K, and isn't limited by the hot gas.", "The remaining notes are on the crystal's structure and ground state.", "The gap in r²SCAN+rVV10 is typically 20 to 30% too narrow, by our tests.", "With spin–orbit coupling a gap in r²SCAN+rVV10 is usually too narrow, so it needn't be nearer the real one than the gap without."], "caution": "The crystal's structure or ground state is in some doubt; see the notes after the results.", "values": {"host_band_gap_eV": 3.03, "p_type_limit_above_valence_band_eV": null, "n_type_limit_below_conduction_band_eV": null, "growth_for_these_limits": "the best for each doping"}, "structure": {"cell": {"a": 5.847, "b": 14.401, "c": 4.086}, "sites": [["Ga", "4g", 0.0168, 0.1875, 0], ["Te", "4g", 0.2417, 0.3455, 0], ["Cl", "4g", 0.2622, 0.0727, 0]], "relaxed_in": "r²SCAN+rVV10", "starting_structure": "a measured one from the Crystallography Open Database"}, "ground_state": {"method": "r²SCAN+rVV10", "program": "our DFT code", "energy_above_hull_meV_per_atom": 0, "magnetic_order": "none"}, "notes_on_the_results": {"notes": ["Aligned by the mean electrostatic potential, HSE06's valence-band top lies 0.25 eV below r²SCAN+rVV10's, and its conduction-band bottom 0.26 eV above r²SCAN+rVV10's, whose gap is 2.52 eV with the supercell's settings. These values leave out spin–orbit coupling, which narrows the ground state's gap by 0.16 eV. HSE06 can make a gap this wide too narrow, and both limits too hopeful. In our tests the limits were up to 0.7 eV too hopeful in main-group oxides and nitrides, and the gaps fell shortest in salts, while those of titanates and a tantalate were about right. The chemical potentials are bounded by the crystal's competing phases, calculated in our DFT code with r²SCAN+rVV10 at 0 K. Any lower form of its own formula is ignored.", "p-type limit: not settled, since the whole cell rearranged around one form of Ga on Te (3+) and Ga on Te (5+), which might pin first. The structures that did settle put it at 0.33 eV or more, counted from the valence-band top into the gap. With the Fermi level at that value, interstitial Ga (3+) costs nothing. This is with chemical potentials, counted from the elements at 0 K, of −1.21 eV for Ga, 0.00 eV for Te and −1.42 eV for Cl, in equilibrium with elemental Te and solid GaCl₃ (structure by analogy). The limit depends on how stable solid GaCl₃ really is, for which only a predicted structure was used.", "In that growth, with the Fermi level at the valence-band top, the formation energies, in the order in which the donors would pin it, are −1.00 eV for interstitial Ga (3+), −0.60 eV for Ga on Cl (4+), −0.13 eV for interstitial Ga (2+, spin 1/2), −0.08 eV for Ga on Te (4+, spin 1/2), 0.11 eV for Ga on Cl (3+, spin 1/2), 0.14 eV for the Cl vacancy (+), 0.17 eV for Cl on Te (+), 0.47 eV for Ga on Cl (2+), 0.95 eV for Ga on Te (3+), 0.76 eV for the Te vacancy (2+), 1.42 eV for Te on Ga (3+), 0.98 eV for Te on Ga (2+, spin 1/2), 0.61 eV for interstitial Ga (+), 0.66 eV for interstitial Cl (+), 2.24 eV for Cl on Ga (3+, spin 1/2), 1.51 eV for Ga on Te (2+, spin 1/2), 0.96 eV for Te on Ga (+), 2.12 eV for Cl on Ga (2+), 1.61 eV for Ga on Cl (+, spin 1/2), 1.94 eV for the Te vacancy (+, spin 1/2), 2.24 eV for Cl on Ga (+, spin 1/2) and 2.41 eV for Ga on Te (+). Where a defect costs more at a greater charge, by these energies it never takes that charge with the Fermi level in the gap. For Cl on Ga (4+) there is only a rough estimate from PBEsol, by which it would pin the Fermi level later. Interstitial Ga (3+) has 4 Cl at 2.41 Å and 2 Te at 2.84 Å.", "n-type limit: not settled, since the whole cell rearranged around Cl on Ga (4−) and Ga on Cl (4−), which might pin first. The structures that did settle put it at 0.18 eV or more, counted from the conduction-band bottom into the gap. With the Fermi level at that value, the Cl vacancy (−) and the Ga vacancy (3−) cost nothing. This is with chemical potentials, counted from the elements at 0 K, of −0.31 eV for Ga, −0.60 eV for Te and −1.72 eV for Cl, in equilibrium with solid GaCl₃ (structure by analogy). The limit depends on how stable solid GaCl₃ really is, for which only a predicted structure was used.", "In that growth, with the Fermi level at the conduction-band bottom, the formation energies, in the order in which the acceptors would pin it, are −0.18 eV for the Cl vacancy (−), −0.55 eV for the Ga vacancy (3−), −0.16 eV for the Te vacancy (2−), 0.34 eV for Ga on Te (3−), 0.31 eV for the Ga vacancy (2−, spin 1/2), 0.17 eV for Ga on Te (−), 0.62 eV for Ga on Cl (3−, spin 1/2), 0.25 eV for Te on Cl (−), 0.77 eV for Cl on Ga (3−, spin 1/2), 0.28 eV for interstitial Cl (−), 0.73 eV for Ga on Te (2−, spin 1/2), 0.73 eV for Ga on Cl (2−), 0.83 eV for Cl on Ga (2−), 1.10 eV for interstitial Te (2−), 0.74 eV for the Te vacancy (−, spin 1/2), 2.09 eV for interstitial Te (−, spin 1/2) and 2.50 eV for Cl on Ga (−, spin 1/2). Where a defect costs more at a greater charge, by these energies it never takes that charge with the Fermi level in the gap. Around the Cl vacancy (−), one Ga atom nearby moves 1.0 Å towards the site, and then has 3 Te at 2.95 Å.", "Ga on Cl (−) is left out, since it doesn't hold that charge here, and gives electrons to the conduction band or to distant atoms. Whether a defect holds a charge was tested only in PBEsol or r²SCAN, so a state that is left out might be held with the Fermi level between r²SCAN's band edge and HSE06's.", "The remaining notes are on the crystal's structure and ground state.", "Learned potentials relaxed some other structures of this formula and put them higher, and DFT didn't calculate them, so one may still be lower."]}, "run_times": {"this_property": ["Our DFT code, r²SCAN single point, 2 runs (12 atoms): 10 s (24 k-points) and 18 s (112 k-points) on 4 vCPUs (AMD EPYC).", "Our DFT code, r²SCAN single point with band energies (12 atoms, 24 k-points, bands at 58 k-points): 9 s on 16 vCPUs (AMD EPYC).", "Our DFT code, r²SCAN single point with band energies, 2 runs (12 atoms, 24 k-points): 8 s (bands at 7 k-points) and 17 s (bands at 27 k-points) on 4 vCPUs (AMD EPYC).", "Our DFT code, HSE06 single point with band energies (12 atoms, 24 k-points, bands at 2 k-points): 72 s on 16 vCPUs (AMD EPYC).", "Our DFT code, r²SCAN single point with band energies (12 atoms, 64 k-points, bands at 4 k-points): 17 s on 4 vCPUs (Intel Xeon).", "Our DFT code, r²SCAN DFPT Γ-point phonons, permittivity and Born charges with their ground state (12 atoms, 48 k-points, 210-point k-mesh for the density and further k-points of its own for the field's response): 1.7 min on 16 vCPUs (AMD EPYC).", "pydefect, finite-size charge corrections, 106 runs: 2 to 3 s each on 4 vCPUs, summing to 4.2 min.", "Our DFT code, r²SCAN DFPT permittivity and Born charges with their ground state (12 atoms, 48 k-points, 210-point k-mesh for the density and further k-points of its own for the field's response): 1.7 min on 16 vCPUs (AMD EPYC).", "Our DFT code, RPA@r²SCAN dielectric matrix at one q-point with its ground state (12 atoms, 4 k-points, 1,435 empty bands, 150 eV screening cutoff): 42 s on 16 vCPUs (AMD EPYC).", "Our DFT code, DD-RSH-CAM single point (12 atoms, 24 k-points): 57 s on 16 vCPUs (AMD EPYC).", "Our DFT code, DD-RSH-CAM's screened stand-in single point with band energies (12 atoms, 24 k-points, bands at 2 k-points): 95 s on 16 vCPUs (AMD EPYC).", "Its runs, timed or not, include those on the perfect crystal, and any on an element, but not those behind its hull of competing phases."]}}